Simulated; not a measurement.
{"formula": "SrCu2Zn2", "space_group": "C2/c", "property": "optical response and colour of a metal", "method": {"name": "r²SCAN", "program": "dft", "known_error": "In our tests on 21 metals, its reflectance near 633 nm missed the measured one by 4 percentage points in the median, but by 19 to 28 in copper, TiN and AuAl₂, and in an earlier test by 38 in VN."}, "notes": ["The spectrum is that of independent particles, without local fields or spin–orbit coupling. The free electrons' damping isn't calculated, but taken as 0.1 eV. The transitions between bands are smeared by 0.1 eV, and their lifetimes, which would smooth peaks and dips, are left out.", "A reflectance is a flat surface's at normal incidence, and the colour is that of its mirror reflection in daylight. They and ε are means over polarisations. The film is free-standing and has that mean ε, and the sunlight is AM1.5G. The sphere is far smaller than the wavelength, and a value for a range is a mean over photon energy.", "r²SCAN puts the filled d bands of Cu too high, so any transitions from them begin too low, in a true metal by some tenths of an eV.", "The lowest plasmon is taken as the first energy at which ε₁ rises through zero with an ε₂ under 2, or under 5 if that zero is sharp. The strongest peak of energy loss can lie far higher. Over 8 eV ε₁ often grazes zero, so the plasmon can be many eV wide, and another zero could have counted. Its energy hasn't been tested against measurement."], "values": {"unscreened_plasma_energy_of_free_electrons_eV": 4.53, "least_unscreened_plasma_energy_over_polarisations_eV": 4.16, "polarisation_of_plasmon_and_onset": "in the direction in which the crystal conducts best", "lowest_plasmon_eV": 10.8, "interband_onset_eV": null, "reflectance_percent": {"450 nm": 63, "550 nm": 71, "633 nm": 74, "650 nm": 75}, "permittivity_at_633_nm": {"ε1": -14, "ε2": 12}, "interband_ε2": {"0.5 eV": 105, "0.75 eV": 62, "1 eV": 42, "1.25 eV": 26, "1.5 eV": 20, "2 eV": 11, "3 eV": 5.4, "5 eV": 3.8}, "plasmonic_quality_−ε1/ε2_at_633_nm": 1.2, "colour_CIELAB": {"L*": 88, "a*": -1, "b*": 7, "C*": 7}, "sunlight_absorbed_by_an_opaque_piece_percent": 27, "daylight_through_a_10_nm_film_percent": 36, "width_of_hyperbolic_range_eV": 0.0, "absorption_of_a_small_sphere_in_water_um2_per_um3": {"400 to 700 nm": 28, "700 to 1350 nm": 3.5}, "mean_interband_ε2_from_800_to_2500_nm": 46}, "structure": {"cell": {"a": 11.216, "b": 5.783, "c": 7.649, "beta": 128.13}, "sites": [["Sr", "4e", 0, 0.119, 0.25], ["Cu", "8f", 0.0771, 0.3916, 0.9635], ["Zn", "8f", 0.2027, 0.3468, 0.7871]], "relaxed_in": "r²SCAN", "starting_structure": "a calculated one from the Alexandria database"}, "ground_state": {"method": "r²SCAN", "program": "dft", "energy_above_hull_meV_per_atom": 54, "magnetic_order": "none"}, "notes_on_the_results": {"notes": ["The free electrons' plasma energy is 4.53 eV (5.1 nearly perpendicular to the bc plane, 4.3 along b and 4.2 at 7° from c). The plasmon is given for light polarised in the direction in which the crystal conducts best. With the transitions between bands, the lowest plasmon lies at 10.80 eV, where that polarisation's ε₁ rises through zero and ε₂, with the free electrons' part, is 0.86.", "For light polarised in the direction in which the crystal conducts best, the ε₂ of the transitions between bands is already over 1 at 0.3 eV, the lowest energy that is looked at, so no onset is given. A clear window, in which it stays under 1 just above the plasmon, is looked for only where the plasmon lies under 5 eV.", "At 633 nm, by axis, ε is −16 + 8.3i at 61° from c, −13 + 13i at 23° from a and −13 + 15i along b. Depending on the polarisation, the reflectance runs from 69 to 83%, a contrast of 13 points by the unrounded values.", "The absorption of a small sphere of it in water has no strong, clear peak between 0.5 and 5 eV, but rises to 117 μm² per μm³ by 5 eV. The sphere's plasmon needs ε₁ near −3.5 and a small ε₂."]}, "run_times": {"this_property": ["r²SCAN single point with independent-particle optics (10 atoms, 320 k-points, 160-point k-mesh for the optics, 141 bands, k·p interpolation between the k-points): 34 s on 16 vCPUs (AMD EPYC)."]}}